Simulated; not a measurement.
{"reaction": "[Rh(NH₃)(H₂O)₅]³⁺ + NH₃ ⇌ [Rh(NH₃)₂(H₂O)₄]³⁺ + H₂O", "what": "Binding of NH₃, to give Rh(III) with 2 × ammonia, at a net charge of +3", "ligand": {"name": "ammonia", "as_a_neutral_molecule": "NH₃", "SMILES_without_its_movable_protons,_and_with_its_donors_numbered": "[NH3:1]"}, "about": "An equilibrium in water at 25 °C and infinite dilution, of the sort that decides what wet etches, cleans and polishes dissolve and keep in solution. A complex here has one central atom, and is given in its lowest form found, with whatever number of bound waters that has. Ions and ligands are crossed to fill series, so many of these species would really precipitate, polymerise or react further, or form too slowly to be seen, and none of that is considered.", "series": ["Binding of NH₃, to give M(III) with 2 × ammonia, at a net charge of +3", "Binding of L, with a charge of 0, to give Rh(III) with 2 × L, at a net charge of +3", "Binding of NH₃, to give Rh(III) with n × ammonia, at a net charge of +3"], "method": {"solvent": "There are two models of the water, both inside a continuum. The fuller one gives each solute 12 explicit outer waters, beyond any that are bound to its centre. The other has no outer waters. The continuum has no hydrogen bonds, and hydrates small or highly charged ions too weakly, so without outer waters a reaction that neutralises charge is often too favourable by many powers of ten.", "structures": "The learned potential OrbMol-v2, with a cheap continuum and corrections from DFT, searched the number of bound waters, the donors, the protons' places, the shape and the conformation. The lowest forms were then relaxed in B3LYP-D4 by PySCF, in C-PCM water with SMD's radii, with def2-SVP on H to F, def2-TZVP on heavier atoms (less the main groups' f functions), and diffuse functions on N, chalcogens and halogens. They were ranked by their free energy in ωB97M-V, the main method, less 8 kJ/mol for each bound water, which is our estimate of its gain from outer waters. The lowest was given outer waters, as were any close second and any likely form with one or two more bound waters, which may last only among outer ones. The lowest of those was then taken, by that method and the potential's vibrations, or by DFT's own where those were in doubt. It's used in every method. The model with no outer waters uses the form from which that cluster was begun, which needn't be its own lowest. Except under its clusters, a species is described below as it is with no outer waters.", "outer_waters": "The learned potential searched about 250 arrangements of the outer waters on that form, and B3LYP-D4 relaxed the whole of the likeliest cluster in which the solute keeps its protons and ligands. Its vibrations are from one-sided differences of DFT's forces, less the potential's estimate of their anharmonic error. A solute X has the chemical potential of X(H₂O)₁₂, less that of (H₂O)₁₂ at a twelfth of the liquid's concentration. One minimum so stands for the liquid's many arrangements. Bound waters may come off as it relaxes, which leaves more than 12 outer ones, and those further ones are subtracted at water's own chemical potential. The solute's conformation isn't searched again among the waters, so it may keep an inner hydrogen bond that they would really open. A free ligand, or an ion with only water's ligands, usually has the mean of two or three independent searches. Any CCSD(T) value with outer waters is ωB97M-V's, plus what CCSD(T) changes in the reaction without them, in which each proton is for this counted as H₃O⁺ less H₂O. There is none if a species has another form among the waters.", "free_energies": "All methods share the terms for nuclear motion: a rigid rotor with B3LYP-D4's unscaled harmonic vibrations, from differences of its forces, with Grimme's free-rotor entropy for modes under about 100 cm⁻¹. Small imaginary wavenumbers, which waters' nearly free turns often give, count as real. The terms include the spin's multiplicity and the symmetry number, which for a complex and its clusters is that of its donors on the nearest ideal polyhedron, halved if it's chiral and its ligand isn't. A linear complex has the whole molecule's, if that is larger. Other forms, conformers and orbital degeneracy aren't counted. Solutes are at 1 mol/L, and water is the pure liquid.", "energies": "Final energies are single points by PySCF, in the def2-TZVPD basis with density fitting, in SMD's continuum of water at 25 °C, with SMD18's radii for Br and I and at least 2 Å for each metal. Elements past Kr have def2's scalar-relativistic core potentials, and there is no other relativity, no spin–orbit coupling and no counterpoise correction. The second continuum is C-PCM, with 1.2 times the van der Waals radii (1.32 Å for H, and at least 2.4 Å for metals) and no surface tensions. The values in a vacuum are on the same structures. There most ions with two or more negative charges don't bind their last electrons, which only the basis holds in. CCSD(T) is a composite estimate of its basis limit in a vacuum, with ωB97M-V's solvation energy added: Hartree–Fock in quadruple zeta, MP2's correlation extrapolated from triple and quadruple zeta (both by PySCF), and Psi4's DLPNO-CCSD(T) less its local MP2 in triple zeta, with its normal cut-offs, but for a tight one on pairs and looser ones on triples. The bases are jun-cc-pV(n+d)Z for H, B to F and Al to Cl, cc-pwCVnZ for the d block, and aug-cc-pwCVnZ less its highest diffuse shell for the heavier p block, with core potentials from Cu on. The d block's outer cores and the heavier p block's d shells are correlated, and other cores are frozen. On 14 small reactions of ours, the local approximation was 0.014 eV (0.6% of their mean size) from canonical CCSD(T) on average, and at most 0.04 eV (3%), and bound every complex a little too weakly.", "water": "With outer waters, a water molecule's chemical potential is the step from (H₂O)₁₂ to (H₂O)₁₃, by the means of about 16 searches of each. Without them, it's that of one molecule in the continuum, at 55.34 mol/L.", "properties": "Charges, spins and Wiberg's bond orders are of ωB97M-V's orbitals in SMD, in intrinsic atomic orbitals that are built on the free atoms' Hartree–Fock orbitals. The frontier levels are that calculation's too, where the lowest empty one is often a diffuse state, and the dipole is about the centre of mass.", "tests": "Of 464 species that were searched again with twice the starts, 13 came out over 14 kJ/mol lower with outer waters, which is 2.5 powers of ten in a constant, and 13 as much higher. The largest fall was 25 kJ/mol. Of 925 searches of outer waters on ions that had several, 1 ended over 25 kJ/mol above their middle one, or the lower of two. Such a stray is left out, but wouldn't be noticed in a complex with a ligand, which nearly always has only one. In 189 reactions with no outer waters, ωB97M-V/def2-QZVPPD was 2.9 kJ/mol from the main method on average (4.2% of their free energies' mean size). In 189 reactions with no outer waters, ωB97M-V by Psi4 was 0.9 kJ/mol from the main method on average (1.3% of their free energies' mean size).", "runs": "The runs below include those on rival forms, whose warnings needn't apply to the forms that are used."}, "results": [{"model": "with 12 outer waters", "equation": "[Rh(NH₃)(H₂O)₅]³⁺ + NH₃ ⇌ [Rh(NH₃)₂(H₂O)₄]³⁺ + H₂O", "known_error": "Against 553 binding constants that were measured, or follow from measured constants, ωB97M-V's values with 12 outer waters were 2.5 powers of ten off on average (50% of their mean size), with a mean error of +1.8. The other methods' average misses were: PBE0-D3(BJ) 3.3, r²SCAN-D4 2.9, CCSD(T) 2.5 (on 131). Between like-charged cases that differ only in the ion or the ligand, the 2741 changes were off by 67% of their measured mean size, and 92% of the 1754 of a power of ten or more had the right sign. Within one oxidation state, the 2708 changes were off by 67% of their measured mean size, and 92% of the 1736 of a power of ten or more had the right sign. The check of ωB97M-V, whose marks were 2 powers of ten, 50% and 85%, was missed. For the 270 with a ligand that we class, like this one, as binding by one donor, the mean error was +0.3, with a standard deviation of 1.9. For the 23 with this ligand, the mean error was +1.3, with a standard deviation of 1.1. Too few have this case's charges or this ion to give an error for those.", "scatter": "Independent searches of one solute's outer waters scatter by about 6 kJ/mol, which here is a standard deviation of about 1.5 in the value.", "log₁₀ K of binding": {"ωB97M-V": 9.9, "PBE0-D3(BJ)": 10.0, "r²SCAN-D4": 9.0, "CCSD(T)": 11.0}, "agreement": "The 4 methods agree in sign, and span 2.0, or 20% of ωB97M-V's value. They share the structures and the model of the water, whose errors aren't in that spread."}, {"model": "with no outer waters", "equation": "[Rh(NH₃)(H₂O)₅]³⁺ + NH₃ ⇌ [Rh(NH₃)₂(H₂O)₄]³⁺ + H₂O", "known_error": "Against 553 binding constants that were measured, or follow from measured constants, ωB97M-V's values with no outer waters were 9.3 powers of ten off on average (185% of their mean size), with a mean error of +9.3. The other methods' average misses were: PBE0-D3(BJ) 10.0, r²SCAN-D4 10.1, LC-ωPBE-D3(BJ) 10.4, CCSD(T) 9.1 (on 188). Between like-charged cases that differ only in the ion or the ligand, the 2741 changes were off by 121% of their measured mean size, and 93% of the 1754 of a power of ten or more had the right sign. Within one oxidation state, the 2708 changes were off by 120% of their measured mean size, and 93% of the 1736 of a power of ten or more had the right sign. The check of ωB97M-V, whose marks were 2 powers of ten, 50% and 85%, was missed. For the 270 with a ligand that we class, like this one, as binding by one donor, the mean error was +6.9, with a standard deviation of 5.1. For the 23 with this ligand, the mean error was +3.0, with a standard deviation of 1.5. Too few have this case's charges or this ion to give an error for those.", "log₁₀ K of binding": {"ωB97M-V": 14.3, "PBE0-D3(BJ)": 15.5, "r²SCAN-D4": 14.8, "LC-ωPBE-D3(BJ)": 15.5, "CCSD(T)": 15.5}, "agreement": "The 5 methods agree in sign, and span 1.2, or 8% of ωB97M-V's value. They share the structures and the model of the water, whose errors aren't in that spread.", "in_another_continuum": {"ωB97M-V in C-PCM": 15.9}}], "free_energy's_parts_kJ_per_mol": {"ωB97M-V energy in a vacuum": -110.0, "ωB97M-V SMD solvation": 20.7, "B3LYP-D4 nuclear motion, with spin and symmetry": 7.7, "total with no outer waters": -81.6, "ωB97M-V change to the model with outer waters": 25.3, "total with 12 outer waters": -56.3}, "species": [{"species": "[Rh(NH₃)(H₂O)₅]³⁺", "spin": "singlet", "spins_tried": ["singlet"], "coordination_number": 6, "shape": "octahedral", "opposite_each_other": ["H₂O and H₂O", "H₂O and H₂O", "H₂O and NH₃"], "bonds_to_the_centre": [{"donor": "NH₃", "B3LYP-D4_lengths_Å": [2.025], "ωB97M-V_bond_orders": [0.54]}, {"donor": "H₂O", "B3LYP-D4_lengths_Å": [2.044, 2.045, 2.047, 2.047, 2.096], "ωB97M-V_bond_orders": [0.36, 0.37, 0.36, 0.36, 0.28]}], "ωB97M-V_charges_e": {"Rh": 1.4, "NH₃": 0.4, "H₂O, on average": 0.24}, "most_positive_proton": {"on": "O", "ωB97M-V_charge_e": 0.457, "B3LYP-D4_bond_length_Å": 0.976}, "ωB97M-V_levels_eV": {"highest filled": -11.783, "lowest empty": -0.661}, "ωB97M-V_dipole_D": 1.37, "ωB97M-V_SMD_solvation_energy_kJ_per_mol": -1978.5, "CCSD_T1_diagnostic": 0.0167, "B3LYP-D4_zero_point_energy_kJ_per_mol": 448.9, "symmetry_number": 4, "searched": {"relaxations by the learned potential": 132, "constitutions ranked by DFT": 2, "forms that DFT began to relax": 6}, "its_clusters_with_outer_waters": [{"hydrogen_bonds_given_to_the_outer_waters": 10, "hydrogen_bonds_taken_from_them": 1, "ωB97M-V_charge_on_them_e": 0.89, "B3LYP-D4_bonds_to_the_centre_Å": {"NH₃": [2.033], "H₂O": [2.041, 2.05, 2.052, 2.06, 2.09]}, "ωB97M-V_chemical_potential_less_that_with_no_outer_waters_kJ_per_mol": -87.7}]}, {"species": "NH₃", "spin": "singlet", "most_positive_proton": {"on": "N", "ωB97M-V_charge_e": 0.304, "B3LYP-D4_bond_length_Å": 1.023}, "ωB97M-V_most_negative_donor's_charge_e": -0.91, "ωB97M-V_levels_eV": {"highest filled": -10.225, "lowest empty": 1.528}, "ωB97M-V_dipole_D": 2.06, "ωB97M-V_SMD_solvation_energy_kJ_per_mol": -13.8, "CCSD_T1_diagnostic": 0.0081, "B3LYP-D4_zero_point_energy_kJ_per_mol": 88.7, "symmetry_number": 3, "searched": {"relaxations by the learned potential": 88, "constitutions ranked by DFT": 1, "forms that DFT began to relax": 1}, "its_clusters_with_outer_waters": [{"hydrogen_bonds_given_to_the_outer_waters": 0, "hydrogen_bonds_taken_from_them": 1, "ωB97M-V_charge_on_them_e": -0.11, "ωB97M-V_chemical_potential_less_that_with_no_outer_waters_kJ_per_mol": 13.4}, {"hydrogen_bonds_given_to_the_outer_waters": 0, "hydrogen_bonds_taken_from_them": 1, "ωB97M-V_charge_on_them_e": -0.12, "ωB97M-V_chemical_potential_less_that_with_no_outer_waters_kJ_per_mol": 7.4}, {"hydrogen_bonds_given_to_the_outer_waters": 1, "hydrogen_bonds_taken_from_them": 1, "ωB97M-V_charge_on_them_e": -0.1, "ωB97M-V_chemical_potential_less_that_with_no_outer_waters_kJ_per_mol": 12.0}]}, {"species": "[Rh(NH₃)₂(H₂O)₄]³⁺", "spin": "singlet", "spins_tried": ["singlet"], "coordination_number": 6, "shape": "octahedral", "opposite_each_other": ["H₂O and H₂O", "H₂O and NH₃", "H₂O and NH₃"], "bonds_to_the_centre": [{"donor": "NH₃", "B3LYP-D4_lengths_Å": [2.028, 2.03], "ωB97M-V_bond_orders": [0.53, 0.53]}, {"donor": "H₂O", "B3LYP-D4_lengths_Å": [2.051, 2.052, 2.1, 2.101], "ωB97M-V_bond_orders": [0.35, 0.35, 0.28, 0.28]}], "ωB97M-V_charges_e": {"Rh": 1.34, "NH₃, on average": 0.39, "H₂O, on average": 0.22}, "most_positive_proton": {"on": "O", "ωB97M-V_charge_e": 0.455, "B3LYP-D4_bond_length_Å": 0.976}, "ωB97M-V_levels_eV": {"highest filled": -11.526, "lowest empty": -0.371}, "ωB97M-V_dipole_D": 3.38, "ωB97M-V_SMD_solvation_energy_kJ_per_mol": -1940.8, "CCSD_T1_diagnostic": 0.0167, "B3LYP-D4_zero_point_energy_kJ_per_mol": 482.7, "symmetry_number": 2, "searched": {"relaxations by the learned potential": 176, "constitutions ranked by DFT": 3, "forms that DFT began to relax": 7}, "B3LYP-D4_harmonic_wavenumbers_cm⁻¹": "38i 62 74 109 120 159 178 184 192 196 213 221 232 238 248 411 418 459 461 521 531 610 624 680 697 768 782 818 824 837 840 858 897 1319 1329 1570 1573 1574 1580 1597 1606 1614 1621 3419 3422 3528 3528 3529 3530 3685 3691 3707 3709 3757 3757 3778 3778", "B3LYP-D4_atoms_Å": "Rh 0.000 0.000 0.000; N 2.000 -0.129 -0.307; H 2.462 -0.689 0.419; H 2.422 0.806 -0.290; H 2.224 -0.552 -1.215; N -0.156 -2.017 -0.158; H 0.413 -2.501 0.546; H 0.148 -2.346 -1.082; H -1.127 -2.323 -0.030; O -2.079 0.143 0.268; O -0.282 0.138 -2.027; O 0.208 2.084 0.152; O 0.327 -0.213 2.015; H -2.379 1.063 0.384; H -2.421 -0.343 1.040; H -1.224 0.085 -2.275; H 0.047 0.973 -2.410; H -0.247 2.571 -0.558; H -0.141 2.447 0.986; H 0.755 0.565 2.419; H -0.493 -0.360 2.522", "its_clusters_with_outer_waters": [{"hydrogen_bonds_given_to_the_outer_waters": 11, "hydrogen_bonds_taken_from_them": 2, "ωB97M-V_charge_on_them_e": 0.71, "B3LYP-D4_bonds_to_the_centre_Å": {"NH₃": [2.033, 2.036], "H₂O": [2.052, 2.059, 2.106, 2.113]}, "ωB97M-V_chemical_potential_less_that_with_no_outer_waters_kJ_per_mol": -60.5}], "the_first_cluster's_B3LYP-D4_atoms_Å": "Rh 0.000 0.000 0.000; N 1.966 0.012 -0.518; H 2.561 -0.388 0.213; H 2.287 0.970 -0.684; H 2.112 -0.530 -1.384; N -0.140 -1.918 -0.669; H 0.097 -2.567 0.086; H 0.511 -2.090 -1.453; H -1.088 -2.147 -0.983; O -2.056 -0.020 0.486; O -0.407 0.736 -1.872; O 0.186 1.971 0.716; O 0.507 -0.778 1.837; H -2.553 0.801 0.220; H -2.172 -0.113 1.470; H -1.123 0.234 -2.366; H -0.718 1.680 -1.796; H -0.322 2.592 0.122; H -0.161 2.071 1.644; H 1.156 -0.189 2.342; H -0.293 -0.822 2.417; O 2.038 0.836 3.211; H 2.503 1.478 2.624; H 2.698 0.484 3.857; O 1.843 -1.812 -2.833; H 1.172 -1.815 -3.562; H 2.439 -2.551 -3.023; O -3.277 -1.966 -1.092; H -4.225 -2.145 -1.008; H -3.059 -1.301 -0.404; O -3.541 2.108 -0.263; H -4.019 2.529 0.469; H -4.229 1.840 -0.894; O -1.834 -0.290 3.116; H -2.388 -0.658 3.820; H -1.498 0.587 3.421; O -2.204 -0.665 -3.190; H -2.861 -0.148 -3.680; H -2.707 -1.175 -2.501; O 2.853 2.647 1.319; H 2.966 3.558 1.630; H 1.926 2.594 1.004; O -0.421 2.006 3.336; H -0.526 2.828 3.839; H 0.484 1.666 3.539; O -0.175 -1.843 -4.667; H -0.050 -1.288 -5.452; H -0.940 -1.443 -4.191; O -1.194 3.173 -1.178; H -2.135 3.023 -0.938; H -1.113 4.063 -1.603; O 3.861 -0.135 5.010; H 4.046 -1.082 4.903; H 3.579 -0.045 5.934; O -0.844 5.605 -2.354; H -1.350 5.728 -3.173; H -1.102 6.354 -1.794"}], "run_times": ["a search by a learned potential (OrbMol-v2, with a cheap continuum), with single points and forces by B3LYP-D4 in C-PCM water in PySCF, 2 runs (20 to 21 atoms): 165 to 195 s each on 8 vCPUs (AMD EPYC, Intel Xeon).", "relaxation of the likeliest forms by B3LYP-D4 in C-PCM water, in PySCF, 2 runs (20 to 21 atoms): 506 to 581 s each on 8 vCPUs (AMD EPYC).", "a search by a learned potential (OrbMol-v2, with a cheap continuum), with single points by B3LYP-D4 in C-PCM water in PySCF, 2 runs (3 to 4 atoms): 18 to 19 s each on 8 vCPUs (AMD EPYC, Intel Xeon).", "relaxation of the likeliest forms by B3LYP-D4 in C-PCM water, in PySCF, 2 runs (3 to 4 atoms): 17 to 23 s each on 4 vCPUs (AMD EPYC).", "vibrations by B3LYP-D4 in C-PCM water, in PySCF, 2 runs (3 to 4 atoms): 5 to 7 s each on 4 vCPUs (AMD EPYC).", "def2-TZVPD single points in PySCF, in four functionals in SMD water, and in ωB97M-V also in C-PCM and a vacuum, 10 runs (3 to 21 atoms): 11 to 598 s each on 4 vCPUs (AMD EPYC, Intel Xeon).", "vibrations by B3LYP-D4 in C-PCM water, in PySCF, 2 runs (20 to 21 atoms): 346 to 362 s each on 16 vCPUs (AMD EPYC).", "a search of outer waters by a learned potential (OrbMol-v2, with a cheap continuum), 5 runs (40 to 57 atoms): 514 to 1,276 s each on 32 vCPUs (AMD EPYC).", "relaxation with outer waters by B3LYP-D4 in C-PCM water, in PySCF, 5 runs (40 to 57 atoms): 252 to 1,258 s each on 16 vCPUs (AMD EPYC, Intel Xeon).", "vibrations with outer waters by B3LYP-D4 in C-PCM water, in PySCF, 7 runs (40 to 57 atoms): 763 to 3,213 s each on 32 vCPUs (AMD EPYC, Intel Xeon).", "def2-TZVPD single points in PySCF, in three functionals in SMD water, 2 runs (56 to 57 atoms): 1,071 to 1,164 s each on 16 vCPUs (AMD EPYC).", "def2-TZVPD single points in PySCF, in three functionals in SMD water, 3 runs (40 atoms): 663 to 699 s each on 8 vCPUs (AMD EPYC)."]}